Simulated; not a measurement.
{"formula": "EuPd2Si2", "space_group": "I4/mmm", "property": "relaxed structure and ground state", "method": {"name": "BLYP", "program": "dft", "in_general": "The crystal is relaxed with density functional theory in a plane-wave PAW code, using BLYP, a GGA functional, with spin. DFT starts from a learned potential's guess (PET-MAD or PET-OMat) where that lies near the starting structure, and from the starting structure too where the guess goes far. A few collinear magnetic orders are tried wherever a moment survives, and the relaxation keeps the starting symmetry unless such an order lowers it. All this is at 0 K, for perfectly ordered crystals, without zero-point energy, spin–orbit coupling, a Hubbard U or long-range dispersion forces."}, "notes": ["Eu's 4f electrons are in the valence. Functionals often place such levels poorly, and we haven't tested BLYP on them."], "structure": {"cell": {"a": 4.37, "c": 10.019}, "sites": [["Eu", "2a", 0, 0, 0], ["Pd", "4d", 0, 0.5, 0.25], ["Si", "4e", 0, 0, 0.3774]], "relaxed_in": "BLYP", "starting_structure": "a calculated one from the Materials Project", "before_relaxation": {"space_group": "I4/mmm", "cell": {"a": 4.237, "c": 9.953}, "sites": [["Eu", "2a", 0, 0, 0], ["Pd", "4d", 0, 0.5, 0.25], ["Si", "4e", 0, 0, 0.3785]]}}, "values": {"volume_Å3_per_atom": 19.13, "density_g_per_cm3": 7.31, "formation_energy_eV_per_atom": -0.715, "band_gap_eV": 0.0, "magnetic_order": "antiferromagnetic", "net_spin_moment_μB_per_formula_unit": 0.0, "largest_atomic_spin_moment_μB": 6.7}, "notes_on_the_results": {"notes": ["Relaxed EuPd₂Si₂: space group I4/mmm, 5 atoms in the primitive cell, 19.13 Å³ per atom, 7.31 g/cm³", "Neighbours: Eu has 8 Pd at 3.32 Å and 8 Si at 3.33 Å [2 more Si at 3.78 Å]. Pd has 4 Si at 2.53 Å, 4 Pd at 3.09 Å and 4 Eu at 3.32 Å. Si has 1 Si at 2.46 Å, 4 Pd at 2.53 Å and 4 Eu at 3.33 Å [1 more Eu at 3.78 Å].", "Formation energy: −0.715 eV per atom, from bcc Eu (space group Im-3m, antiferromagnetic in BLYP), fcc Pd (space group Fm-3m, ferromagnetic in BLYP, unlike the real metal) and Si (space group Fd-3m).", "Magnetism: antiferromagnetic, with no net moment. Spins are parallel out to 4.37 Å, and opposed in all of the Eu–Eu pairs at 5.89 Å and in none at 6.18 Å. The spins form alternating (001) layers, 5.0 Å apart. The moments within atomic spheres, whose radii are about 0.4 of each atom's shortest bond and so grow with it, are Eu ±6.70 μB.", "This is the lowest state found from four collinear starts. On the structure relaxed from parallel spins, rougher runs with fewer k-points give the states these energies in meV per Eu, by the share of Eu–Eu pairs that are opposed: this order (none at 4.38 Å and all at 5.88 Å), −9.2; all at 4.38 Å and half at 5.88 Å, −7.3; half at 4.38 Å and half at 5.88 Å, −2.8; parallel, 0. With each relaxed and with the full k-points, this state lies 10.3 meV per Eu below parallel spins.", "Band gap (BLYP): none, so it is a metal. The density of states at the Fermi level, averaged over about 0.1 eV, is 0.89 per eV per atom."]}, "run_times": {"this_calculation": ["BLYP single point, 10 runs (spin-polarised): from 6 s (5 atoms, 128 k-points) to 22 s (10 atoms, 256 k-points, light settings) on 4 vCPUs (AMD EPYC), summing to 1.8 min.", "BLYP relaxation (5 atoms, 512 k-points, spin-polarised, 6 steps): 13 s on 4 vCPUs (AMD EPYC).", "BLYP relaxation (10 atoms, 486 k-points, spin-polarised, 5 steps): 18 s on 16 vCPUs (Intel Xeon).", "BLYP single point with band energies (10 atoms, 486 k-points, bands at 126 k-points, spin-polarised): 22 s on 16 vCPUs (Intel Xeon).", "Together these used 19 vCPU-minutes."]}}